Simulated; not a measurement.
{"formula": "HgAsS2Br", "space_group": "P2_1/m", "property": "spin–orbit splittings at the band edges", "method": {"name": "r²SCAN with spin–orbit coupling", "program": "dft", "known_error": "In our tests on 11 semiconductors with no atom heavier than tellurium, r²SCAN's split-off energies were typically 5% under the measured ones (in Carrier and Wei, arXiv:cond-mat/0403409), while its gaps are usually too narrow, and its spin splittings have had only one test against measurement (Sakano et al., arXiv:1205.3005)."}, "notes": ["The bands, and so the gap, were made self-consistent with spin–orbit coupling, with no atom moved.", "The crystal has an inversion, which with time reversal keeps every level twofold, so no band's spins are split.", "Coordinates of k are in the reciprocal axes of the conventional cell.", "The remaining notes are on the crystal's structure and ground state.", "The gap in r²SCAN+rVV10 is typically 20 to 30% too narrow, by our tests."], "structure": {"cell": {"a": 6.148, "b": 5.171, "c": 8.371, "beta": 99.96}, "sites": [["Hg", "2e", 0.2328, 0.25, 0.4865], ["As", "2e", 0.1453, 0.25, 0.9151], ["S", "2e", 0.8415, 0.25, 0.0262], ["S", "2e", 0.9598, 0.25, 0.657], ["Br", "2e", 0.5137, 0.25, 0.3035]], "relaxed_in": "r²SCAN+rVV10", "starting_structure": "a calculated one from the Alexandria database"}, "values": {"r²SCAN_gap_without_the_coupling_eV": 1.21, "r²SCAN_gap_with_the_coupling_eV": 1.2, "valence_top_at": "near k = (0.49, 0.41, 0)", "conduction_bottom_at": "near k = (0, 0.4, 0.5)", "valence_spin_splitting_meV": 0, "valence_spin_splitting_coefficient_α_eV_Å": 0, "conduction_spin_splitting_meV": 0, "conduction_spin_splitting_coefficient_α_eV_Å": 0}, "ground_state": {"method": "r²SCAN+rVV10", "program": "dft", "energy_above_hull_meV_per_atom": 54, "magnetic_order": "none"}, "notes_on_the_results": {"notes": ["Without the coupling, neither edge is a threefold level that lies clear of the other bands, so no split-off energy is given."]}, "run_times": {"this_property": ["r²SCAN single point, 2 runs (10 atoms): 6 s (36 k-points) and 22 s (150 k-points) on 4 vCPUs (Intel Xeon).", "r²SCAN single point with band energies (10 atoms, 36 k-points, bands at 97 k-points): 10 s on 16 vCPUs (Intel Xeon).", "r²SCAN single point with band energies, 2 runs (10 atoms, 36 k-points, bands at 25 k-points): 8 to 11 s each on 4 vCPUs (Intel Xeon).", "r²SCAN+SOC single point with band energies (10 atoms, 36 k-points, with a search for the band edges over many further k-points): 9 s on 16 vCPUs (Intel Xeon).", "Together these used 8.2 vCPU-minutes."]}}